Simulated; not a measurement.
{"material": "ScZn₁₂ on 4H-SiC(000-1)", "family": "contacts to silicon carbide", "design": {"semiconductor": "4H-SiC", "face": "(000-1)", "contact": "ScZn12"}, "name": "ScZn₁₂ on 4H-SiC(000-1)", "semiconductor": "4H-SiC", "semiconductor_face": "(000-1)", "contact": "ScZn12", "contact_structure": "relaxed from COD 1527690", "contact_space_group": "I4/mmm", "spin": "none, so any magnetic order is left out", "terminating_element": null, "segregated_element": null, "method": "Periodic cells of alternating semiconductor and contact, each with two interfaces and its own orientation of the contact, which takes the strain. The learned potential PET-MAD chose each cell's endings and arrangement. Our DFT code then relaxed all but the semiconductor's middle in r²SCAN (PAW, 480 eV). A barrier joins r²SCAN's Fermi level to the bulk's HSE06 band edges through the electrostatic potential in that middle, with spin–orbit coupling in the valence edge. It is the named face's, and the interface energy is the mean of that face's and the opposite one's. The interface energy is against the bulk semiconductor and the strained contact, whose strain energy is the learned potential's, at the chemical potentials given, which are in the middle of any range that is left free, and against the pure element for any added atoms. That with no reservoir has each cell at the potentials that favour it least, of those that the two crystals allow. A relaxation has settled once its forces are under 0.12 eV/Å and the next step promises under 0.03 eV, or once they are under 0.35 eV/Å and two steps have gained under 0.03 eV.", "check_against_measurements": {"summary": "This method failed its comparison with measurements on such contacts. Against 8 published barriers of cleanly laid or reacted contacts on bare 6H-SiC, it was 0.39 eV off (root mean square), and 0.18 eV too high on average. Seven more, on oxygen-covered 3C-SiC, were 0.71 eV too low. Over all 15, the difference between two contacts was 0.51 eV off, which is worse than the 0.41 eV of predicting none, and had the right sign in only 12 of 23 pairs that differ by 0.2 eV or more. Most compounds, and interface energies, are unchecked. The calculated gaps are 0.11 to 0.14 eV under the measured ones in Hara's thesis (Kyoto University). So these values are this method's, and aren't known to be a real contact's.", "properties": {}}, "notes": ["on this polar face the barrier is rough, as the potential's slope in the semiconductor's middle is followed in a straight line to the face", "every interface is clean and at 0 K; the search lets the outer 3 to 4 Å of each crystal mix, which for a reactive metal can take up most or all of the contact, as that may be only 11 Å thick", "the search is short and can miss the lowest arrangement, and the barriers have no image lowering or band bending", "the k-mesh is shifted to leave out the zone's centre, so states at a band's very edge aren't sampled; a negative barrier means that the Fermi level lies in the band, and its size is rough", "VASP supplied the band edges' small steps from the k-mesh to the true extrema, and the spin–orbit shift", "the search could add or remove outer atoms, so the element that meets the contact needn't be the one that usually ends this face"], "electron_barrier_eV": 1.86, "hole_barrier_eV": 1.28, "hse06_band_gap_eV": 3.14, "interface_energy_J_per_m2": 1.63, "interface_energy_with_no_reservoir_J_per_m2": 1.94, "values_are": "means over the cells", "cells_without_a_result": 0, "barrier_standard_error_eV": 0.25, "barrier_standard_error_is": "from these cells' scatter", "chemical_potentials_against_the_elements_eV": {"Si": -0.36, "C": -0.36, "Sc": -1.1, "Zn": -0.09}, "cells": [{"contact_face": "(110)", "contact_strains_percent": [4.7, 0.4], "area_angstrom2": 65.5, "formula": "C72Sc7Si72Zn53", "electron_barrier_eV": 1.61, "hole_barrier_eV": 1.52, "interface_energy_J_per_m2": 1.7, "rough_electron_barrier_at_the_opposite_face_eV": 1.71, "k_mesh": [6, 2, 1], "largest_force_eV_per_angstrom": 0.082, "relaxation_settled": true, "thickest_mixed_layer_angstrom": 0.0, "contact_atoms": 60, "contact_atoms_over_3.6_angstrom_from_the_semiconductors": 42, "structure_from_the_learned_potential": {"lattice_angstrom": [[4.614, 2.664, 0.0], [-6.152, 10.655, 0.0], [2.371, -0.237, 37.109]], "species": ["Zn", "Zn", "Zn", "Zn", "Sc", "Sc", "Zn", "Zn", "Zn", "Zn", "Zn", "Zn", "Si", "Si", "Si", "Si", "Si", "Si", "Si", "Si", "C", "C", "C", "C", "C", "C", "C", "C", "Si", "Si", "Si", "Si", "Si", "Si", "Si", "Si", "C", "C", "C", "C", "C", "C", "C", "C", "Si", "Si", "Si", "Si", "Si", "Si", "Si", "Si", "C", "C", "C", "C", "C", "C", "C", "C", "Si", "Si", "Si", "Si", "Si", "Si", "Si", "Si", "C", "C", "C", "C", "C", "C", "C", "C", "Si", "Si", "Si", "Si", "Si", "Si", "Si", "Si", "C", "C", "C", "C", "C", "C", "C", "C", "Si", "Si", "Si", "Si", "Si", "Si", "Si", "Si", "C", "C", "C", "C", "C", "C", "C", "C", "Si", "Si", "Si", "Si", "Si", "Si", "Si", "Si", "C", "C", "C", "C", "C", "C", "C", "C", "Si", "Si", "Si", "Si", "Si", "Si", "Si", "Si", "C", "C", "C", "C", "C", "C", "C", "C", "Si", "Si", "Si", "Si", "Si", "Si", "Si", "Si", "C", "C", "C", "C", "C", "C", "C", "C", "Zn", "Sc", "Zn", "Sc", "Zn", "Sc", "Zn", "Zn", "Zn", "Zn", "Zn", "Zn", "Zn", "Zn", "Zn", "Zn", "Zn", "Zn", "Zn", "Zn", "Zn", "Zn", "Zn", "Zn", "Zn", "Zn", "Sc", "Sc", "Zn", "Zn", "Zn", "Zn", "Zn", "Zn", "Zn", "Zn", "Zn", "Zn", "Zn", "Zn", "Zn", "Zn", "Zn", "Zn", "Zn", "Zn", "Zn", "Zn"], "cartesian_positions_angstrom": [[-2.271, 6.62, -14.404], [-1.564, 10.708, -14.404], [3.269, 2.632, -14.338], [-0.71, 4.187, -14.353], [-4.54, 10.906, -13.029], [1.011, 6.608, -13.034], [-1.209, 2.179, -12.887], [1.272, 3.208, -12.884], [-1.62, 8.493, -12.824], [-4.224, 7.678, -12.832], [-2.04, 11.906, -12.316], [-1.476, 5.591, -12.32], [3.078, 5.309, -10.464], [1.52, 2.68, -10.464], [-4.577, 7.99, -10.397], [-1.523, 8.027, -10.396], [-3.062, 10.672, -10.382], [-1.529, 13.295, -10.378], [-0.021, 5.352, -10.379], [-3.057, 5.335, -10.381], [1.545, 6.206, -9.795], [1.532, 0.904, -9.796], [-0.019, 3.559, -9.796], [3.07, 3.536, -9.797], [-3.062, 8.9, -9.748], [0.022, 8.885, -9.747], [-1.544, 6.255, -9.717], [-1.509, 11.522, -9.717], [-0.007, 3.553, -7.896], [3.07, 3.55, -7.896], [1.539, 6.215, -7.883], [1.534, 0.895, -7.884], [-3.071, 8.888, -7.86], [0.007, 8.884, -7.859], [-1.542, 6.23, -7.845], [-1.529, 11.537, -7.846], [1.534, 4.438, -7.271], [-0.007, 1.779, -7.271], [-1.541, 4.441, -7.261], [-3.078, 12.432, -7.262], [0.008, 7.105, -7.248], [-4.611, 9.779, -7.248], [-3.079, 7.115, -7.235], [-1.533, 9.764, -7.236], [-3.077, 12.434, -5.358], [-0.002, 1.778, -5.364], [-1.536, 9.766, -5.344], [-4.612, 9.775, -5.35], [0.005, 7.103, -5.35], [-3.076, 7.108, -5.344], [1.538, 4.44, -5.364], [-1.536, 4.438, -5.357], [-1.537, 11.546, -4.723], [1.537, 0.894, -4.724], [0.002, 8.878, -4.717], [-3.077, 8.883, -4.717], [1.54, 6.214, -4.724], [-1.537, 6.215, -4.723], [3.075, 3.554, -4.728], [0.002, 3.552, -4.728], [-1.538, 11.543, -2.832], [1.538, 0.888, -2.832], [0.0, 8.879, -2.832], [-3.076, 8.879, -2.832], [1.538, 6.215, -2.832], [-1.538, 6.215, -2.832], [3.076, 3.552, -2.832], [0.0, 3.552, -2.832], [0.0, 10.655, -2.209], [-3.076, 10.655, -2.209], [-3.076, 5.327, -2.209], [-1.538, 7.991, -2.209], [-1.538, 2.664, -2.209], [0.0, 5.327, -2.209], [0.0, 0.0, -2.209], [1.538, 2.664, -2.209], [0.0, 10.655, -0.315], [-3.076, 10.655, -0.315], [-3.076, 5.327, -0.315], [-1.538, 7.991, -0.315], [-1.538, 2.664, -0.315], [0.0, 5.327, -0.315], [0.0, 0.0, -0.315], [1.538, 2.664, -0.315], [-1.538, 11.543, 0.315], [1.538, 0.888, 0.315], [0.0, 8.879, 0.315], [-3.076, 8.879, 0.315], [1.538, 6.215, 0.315], [-1.538, 6.215, 0.315], [3.076, 3.552, 0.315], [0.0, 3.552, 0.315], [-1.538, 11.543, 2.203], [1.538, 0.888, 2.203], [0.0, 8.879, 2.203], [-3.076, 8.879, 2.203], [1.538, 6.215, 2.203], [-1.538, 6.215, 2.203], [3.076, 3.552, 2.203], [0.0, 3.552, 2.203], [-3.076, 12.431, 2.826], [0.0, 1.776, 2.826], [-1.538, 9.767, 2.826], [-4.614, 9.767, 2.826], [0.0, 7.103, 2.826], [-3.076, 7.103, 2.826], [1.538, 4.44, 2.826], [-1.538, 4.44, 2.826], [-3.075, 12.43, 4.718], [-0.002, 1.781, 4.72], [-1.536, 9.761, 4.721], [-4.611, 9.766, 4.719], [-0.001, 7.102, 4.729], [-3.075, 7.098, 4.729], [1.535, 4.443, 4.721], [-1.541, 4.441, 4.728], [-1.536, 11.538, 5.34], [1.535, 0.891, 5.346], [-0.0, 8.874, 5.362], [-3.075, 8.876, 5.353], [1.536, 6.213, 5.363], [-1.536, 6.212, 5.368], [3.072, 3.553, 5.343], [0.0, 3.558, 5.358], [3.074, 3.549, 7.223], [-1.533, 11.531, 7.222], [1.527, 0.89, 7.23], [0.004, 3.565, 7.249], [-3.078, 8.87, 7.244], [1.538, 6.213, 7.256], [-0.003, 8.872, 7.259], [-1.537, 6.21, 7.268], [-1.553, 13.303, 7.826], [-3.082, 10.663, 7.839], [-1.523, 2.662, 7.851], [1.538, 2.67, 7.864], [-1.547, 7.984, 7.878], [-4.613, 7.987, 7.866], [-3.074, 5.314, 7.882], [0.006, 5.328, 7.912], [-1.594, 13.264, 9.707], [-3.118, 10.675, 9.729], [-1.514, 2.635, 9.735], [1.531, 2.642, 9.767], [-1.553, 7.996, 9.789], [1.528, 7.983, 9.789], [-4.586, 7.993, 9.779], [0.053, 5.359, 9.844], [1.457, 0.856, 10.319], [-0.012, 8.881, 10.361], [-3.077, 8.936, 10.394], [3.069, 3.538, 10.395], [-1.54, 11.521, 10.392], [-1.542, 6.195, 10.432], [1.617, 6.184, 10.447], [0.028, 3.551, 10.479], [-0.004, 1.442, 11.881], [-1.571, 4.25, 12.059], [-4.956, 9.698, 12.061], [-2.071, 10.119, 12.2], [0.324, 8.567, 12.332], [1.708, 3.929, 12.34], [-1.834, 6.994, 12.356], [0.317, 6.318, 13.413], [-3.795, 7.971, 13.556], [-4.317, 11.655, 13.695], [3.884, 2.282, 13.842], [-0.409, 2.143, 14.155], [-1.215, 8.49, 14.372], [-2.715, 5.591, 14.357], [-0.244, 4.512, 14.971], [2.054, 5.687, 15.058], [-1.002, 11.101, 15.154], [-3.342, 9.792, 15.181], [-3.381, 7.308, 16.103], [1.936, 3.143, 15.65], [0.607, 0.37, 15.965], [-0.093, 7.001, 16.056], [-0.715, 2.751, 16.783], [-1.516, 9.342, 16.912], [-2.041, 4.933, 16.813], [-2.82, 11.652, 16.772], [0.927, 5.136, 18.087], [-4.47, 9.151, 18.137], [0.546, 8.474, 18.153], [1.306, 1.857, 18.034], [3.583, 3.185, 18.01], [-1.746, 7.125, 18.146], [-0.73, 2.672, 19.355], [-1.483, 9.319, 19.452], [-2.038, 4.957, 19.413], [-2.82, 11.635, 19.367], [-0.173, 7.024, 20.245], [0.634, 0.403, 20.188], [2.056, 3.284, 20.176], [-3.374, 7.242, 20.251], [2.068, 5.818, 21.096], [-3.316, 9.806, 21.102], [-0.216, 4.443, 21.1], [-1.033, 11.182, 21.11], [-1.073, 8.641, 22.094], [-0.388, 1.864, 22.033], [2.805, 1.667, 22.03], [-2.423, 5.671, 22.101]]}, "structure_relaxed_in_r2scan": {"lattice_angstrom": [[4.614, 2.664, 0.0], [-6.152, 10.655, 0.0], [2.368, -0.234, 37.201]], "species": ["Zn", "Zn", "Zn", "Zn", "Sc", "Sc", "Zn", "Zn", "Zn", "Zn", "Zn", "Zn", "Si", "Si", "Si", "Si", "Si", "Si", "Si", "Si", "C", "C", "C", "C", "C", "C", "C", "C", "Si", "Si", "Si", "Si", "Si", "Si", "Si", "Si", "C", "C", "C", "C", "C", "C", "C", "C", "Si", "Si", "Si", "Si", "Si", "Si", "Si", "Si", "C", "C", "C", "C", "C", "C", "C", "C", "Si", "Si", "Si", "Si", "Si", "Si", "Si", "Si", "C", "C", "C", "C", "C", "C", "C", "C", "Si", "Si", "Si", "Si", "Si", "Si", "Si", "Si", "C", "C", "C", "C", "C", "C", "C", "C", "Si", "Si", "Si", "Si", "Si", "Si", "Si", "Si", "C", "C", "C", "C", "C", "C", "C", "C", "Si", "Si", "Si", "Si", "Si", "Si", "Si", "Si", "C", "C", "C", "C", "C", "C", "C", "C", "Si", "Si", "Si", "Si", "Si", "Si", "Si", "Si", "C", "C", "C", "C", "C", "C", "C", "C", "Si", "Si", "Si", "Si", "Si", "Si", "Si", "Si", "C", "C", "C", "C", "C", "C", "C", "C", "Zn", "Sc", "Zn", "Sc", "Zn", "Sc", "Zn", "Zn", "Zn", "Zn", "Zn", "Zn", "Zn", "Zn", "Zn", "Zn", "Zn", "Zn", "Zn", "Zn", "Zn", "Zn", "Zn", "Zn", "Zn", "Zn", "Sc", "Sc", "Zn", "Zn", "Zn", "Zn", "Zn", "Zn", "Zn", "Zn", "Zn", "Zn", "Zn", "Zn", "Zn", "Zn", "Zn", "Zn", "Zn", "Zn", "Zn", "Zn"], "cartesian_positions_angstrom": [[-2.268, 6.616, -14.434], [-1.561, 10.701, -14.434], [3.234, 2.647, -14.372], [-0.711, 4.151, -14.377], [-4.555, 10.866, -13.076], [0.974, 6.62, -13.078], [-1.236, 2.18, -12.878], [1.266, 3.176, -12.884], [-1.598, 8.413, -12.813], [-4.271, 7.714, -12.815], [-2.071, 11.906, -12.351], [-1.493, 5.573, -12.349], [3.074, 5.306, -10.457], [1.515, 2.68, -10.459], [-4.565, 7.986, -10.397], [-1.521, 8.038, -10.397], [-3.067, 10.69, -10.395], [-1.518, 13.283, -10.395], [-0.023, 5.367, -10.394], [-3.044, 5.32, -10.396], [1.55, 6.2, -9.775], [1.528, 0.911, -9.778], [-0.02, 3.568, -9.799], [3.078, 3.53, -9.799], [-3.062, 8.915, -9.748], [0.035, 8.877, -9.749], [-1.543, 6.261, -9.709], [-1.502, 11.519, -9.711], [-0.01, 3.557, -7.897], [3.074, 3.544, -7.898], [1.54, 6.209, -7.876], [1.532, 0.896, -7.878], [-3.069, 8.895, -7.862], [0.016, 8.879, -7.863], [-1.542, 6.235, -7.844], [-1.524, 11.533, -7.844], [1.536, 4.432, -7.262], [-0.009, 1.781, -7.263], [-1.54, 4.444, -7.252], [-3.074, 12.429, -7.252], [0.012, 7.103, -7.237], [-4.609, 9.78, -7.238], [-3.077, 7.119, -7.228], [-1.526, 9.761, -7.228], [-3.076, 12.433, -5.356], [-0.004, 1.779, -5.362], [-1.533, 9.765, -5.343], [-4.612, 9.774, -5.348], [0.006, 7.104, -5.348], [-3.076, 7.11, -5.343], [1.538, 4.436, -5.361], [-1.537, 4.44, -5.356], [-1.537, 11.545, -4.72], [1.536, 0.894, -4.722], [0.004, 8.878, -4.713], [-3.076, 8.884, -4.714], [1.541, 6.212, -4.721], [-1.536, 6.217, -4.72], [3.076, 3.553, -4.724], [0.0, 3.553, -4.724], [-1.538, 11.543, -2.832], [1.538, 0.888, -2.832], [0.0, 8.879, -2.832], [-3.076, 8.879, -2.832], [1.538, 6.215, -2.832], [-1.538, 6.215, -2.832], [3.076, 3.552, -2.832], [0.0, 3.552, -2.832], [0.0, 10.655, -2.209], [-3.076, 10.655, -2.209], [-3.076, 5.327, -2.209], [-1.538, 7.991, -2.209], [-1.538, 2.664, -2.209], [0.0, 5.327, -2.209], [0.0, 0.0, -2.209], [1.538, 2.664, -2.209], [0.0, 10.655, -0.315], [-3.076, 10.655, -0.315], [-3.076, 5.327, -0.315], [-1.538, 7.991, -0.315], [-1.538, 2.664, -0.315], [0.0, 5.327, -0.315], [0.0, 0.0, -0.315], [1.538, 2.664, -0.315], [-1.538, 11.543, 0.315], [1.538, 0.888, 0.315], [0.0, 8.879, 0.315], [-3.076, 8.879, 0.315], [1.538, 6.215, 0.315], [-1.538, 6.215, 0.315], [3.076, 3.552, 0.315], [0.0, 3.552, 0.315], [-1.538, 11.543, 2.203], [1.538, 0.888, 2.203], [0.0, 8.879, 2.203], [-3.076, 8.879, 2.203], [1.538, 6.215, 2.203], [-1.538, 6.215, 2.203], [3.076, 3.552, 2.203], [0.0, 3.552, 2.203], [-3.076, 12.431, 2.826], [0.0, 1.776, 2.826], [-1.538, 9.767, 2.826], [-4.614, 9.767, 2.826], [0.0, 7.103, 2.826], [-3.076, 7.103, 2.826], [1.538, 4.44, 2.826], [-1.538, 4.44, 2.826], [-3.073, 12.43, 4.715], [0.001, 1.78, 4.717], [-1.535, 9.763, 4.718], [-4.611, 9.766, 4.717], [-0.0, 7.103, 4.723], [-3.074, 7.102, 4.725], [1.538, 4.444, 4.716], [-1.538, 4.442, 4.723], [-1.535, 11.539, 5.337], [1.538, 0.892, 5.345], [0.002, 8.876, 5.356], [-3.074, 8.88, 5.349], [1.538, 6.215, 5.354], [-1.535, 6.213, 5.36], [3.075, 3.554, 5.339], [0.004, 3.557, 5.35], [3.079, 3.553, 7.218], [-1.531, 11.536, 7.217], [1.533, 0.894, 7.228], [0.01, 3.568, 7.238], [-3.076, 8.875, 7.239], [1.543, 6.218, 7.244], [-0.001, 8.876, 7.25], [-1.533, 6.215, 7.255], [-1.549, 13.308, 7.821], [-3.076, 10.668, 7.837], [-1.517, 2.669, 7.842], [1.542, 2.677, 7.857], [-1.544, 7.987, 7.866], [-4.61, 7.992, 7.856], [-3.07, 5.318, 7.867], [0.011, 5.333, 7.892], [-1.576, 13.274, 9.697], [-3.118, 10.678, 9.722], [-1.515, 2.636, 9.721], [1.537, 2.648, 9.752], [-1.553, 8.003, 9.774], [1.526, 7.992, 9.769], [-4.594, 7.994, 9.764], [0.049, 5.358, 9.813], [1.463, 0.874, 10.324], [-0.01, 8.881, 10.342], [-3.081, 8.934, 10.383], [3.078, 3.55, 10.39], [-1.533, 11.53, 10.391], [-1.542, 6.197, 10.414], [1.608, 6.187, 10.427], [0.03, 3.561, 10.463], [-0.022, 1.39, 11.887], [-1.578, 4.26, 11.994], [-4.959, 9.664, 12.061], [-2.117, 10.124, 12.184], [0.315, 8.587, 12.312], [1.695, 3.847, 12.339], [-1.84, 7.013, 12.323], [0.289, 6.334, 13.444], [-3.804, 7.961, 13.578], [-4.345, 11.64, 13.727], [3.86, 2.257, 13.847], [-0.419, 2.124, 14.152], [-1.2, 8.487, 14.378], [-2.701, 5.618, 14.348], [-0.24, 4.496, 14.989], [2.048, 5.702, 15.051], [-1.017, 11.105, 15.177], [-3.358, 9.778, 15.212], [-3.407, 7.312, 16.125], [1.976, 3.147, 15.672], [0.582, 0.355, 15.991], [-0.101, 6.99, 16.077], [-0.737, 2.721, 16.796], [-1.513, 9.347, 16.938], [-2.044, 4.941, 16.815], [-2.837, 11.647, 16.794], [0.915, 5.136, 18.107], [-4.481, 9.136, 18.181], [0.547, 8.482, 18.177], [1.295, 1.86, 18.056], [3.596, 3.174, 18.065], [-1.731, 7.12, 18.16], [-0.71, 2.676, 19.407], [-1.493, 9.289, 19.51], [-2.058, 4.948, 19.445], [-2.815, 11.634, 19.402], [-0.15, 7.033, 20.293], [0.613, 0.403, 20.229], [2.026, 3.272, 20.216], [-3.343, 7.256, 20.294], [2.073, 5.803, 21.145], [-3.338, 9.824, 21.142], [-0.234, 4.469, 21.142], [-1.028, 11.163, 21.151], [-1.084, 8.632, 22.185], [-0.343, 1.902, 22.094], [2.84, 1.682, 22.083], [-2.439, 5.667, 22.194]]}}, {"contact_face": "(100)", "contact_strains_percent": [6.5, 4.7], "area_angstrom2": 49.2, "formula": "C54Sc5Si54Zn42", "electron_barrier_eV": 2.1, "hole_barrier_eV": 1.03, "interface_energy_J_per_m2": 1.56, "rough_electron_barrier_at_the_opposite_face_eV": 1.42, "k_mesh": [6, 4, 1], "largest_force_eV_per_angstrom": 0.104, "relaxation_settled": true, "thickest_mixed_layer_angstrom": 0.0, "contact_atoms": 47, "contact_atoms_over_3.6_angstrom_from_the_semiconductors": 33, "structure_from_the_learned_potential": {"lattice_angstrom": [[4.614, 2.664, 0.0], [-4.614, 7.991, 0.0], [1.402, -4.204, 37.978]], "species": ["Sc", "Zn", "Zn", "Zn", "Zn", "Zn", "Zn", "Zn", "Zn", "Sc", "Zn", "Zn", "Zn", "Si", "Si", "Si", "Si", "Si", "Si", "C", "C", "C", "C", "C", "C", "Si", "Si", "Si", "Si", "Si", "Si", "C", "C", "C", "C", "C", "C", "Si", "Si", "Si", "Si", "Si", "Si", "C", "C", "C", "C", "C", "C", "Si", "Si", "Si", "Si", "Si", "Si", "C", "C", "C", "C", "C", "C", "Si", "Si", "Si", "Si", "Si", "Si", "C", "C", "C", "C", "C", "C", "Si", "Si", "Si", "Si", "Si", "Si", "C", "C", "C", "C", "C", "C", "Si", "Si", "Si", "Si", "Si", "Si", "C", "C", "C", "C", "C", "C", "Si", "Si", "Si", "Si", "Si", "Si", "C", "C", "C", "C", "C", "C", "Si", "Si", "Si", "Si", "Si", "Si", "C", "C", "C", "C", "C", "C", "Sc", "Zn", "Zn", "Zn", "Zn", "Zn", "Zn", "Zn", "Zn", "Zn", "Zn", "Zn", "Sc", "Zn", "Zn", "Zn", "Zn", "Zn", "Zn", "Zn", "Zn", "Zn", "Zn", "Sc", "Zn", "Zn", "Zn", "Zn", "Zn", "Zn", "Zn", "Zn", "Zn", "Zn"], "cartesian_positions_angstrom": [[3.094, 3.406, -15.228], [0.276, 6.002, -14.916], [0.399, 8.915, -14.808], [-2.911, 8.704, -14.79], [-1.983, 4.308, -14.614], [0.219, 3.026, -14.741], [0.132, 0.488, -12.844], [3.098, 5.249, -12.823], [0.273, 4.692, -12.795], [-1.926, 6.441, -12.717], [1.839, 2.8, -12.788], [0.814, 7.207, -12.702], [-1.123, 8.993, -12.769], [-1.525, 2.653, -10.401], [1.491, 7.952, -10.399], [-4.585, 8.004, -10.404], [0.013, 5.309, -10.401], [1.547, 2.67, -10.388], [-1.536, 8.064, -10.402], [-1.553, 6.227, -9.87], [0.002, 3.55, -9.746], [1.538, 6.195, -9.75], [3.096, 3.547, -9.752], [1.546, 0.905, -9.731], [0.008, 8.89, -9.741], [-1.544, 6.222, -7.908], [0.004, 3.554, -7.867], [3.085, 3.551, -7.869], [1.537, 6.207, -7.868], [-3.073, 8.888, -7.857], [-0.0, 8.886, -7.861], [-1.541, 4.451, -7.27], [-0.008, 7.099, -7.269], [-3.07, 7.103, -7.258], [1.543, 4.438, -7.246], [0.002, 1.78, -7.241], [-1.534, 9.77, -7.238], [-1.537, 9.77, -5.348], [-0.0, 1.779, -5.349], [-0.003, 7.103, -5.36], [-3.072, 7.104, -5.356], [1.54, 4.441, -5.352], [-1.538, 4.447, -5.361], [0.003, 8.879, -4.725], [1.538, 0.888, -4.721], [1.538, 6.22, -4.728], [-1.537, 6.217, -4.723], [3.076, 3.554, -4.718], [-0.002, 3.556, -4.723], [0.0, 8.879, -2.832], [1.538, 0.888, -2.832], [1.538, 6.215, -2.832], [-1.538, 6.215, -2.832], [3.076, 3.552, -2.832], [0.0, 3.552, -2.832], [-3.076, 5.327, -2.209], [-1.538, 7.991, -2.209], [-1.538, 2.664, -2.209], [0.0, 5.327, -2.209], [0.0, 0.0, -2.209], [1.538, 2.664, -2.209], [-3.076, 5.327, -0.315], [-1.538, 7.991, -0.315], [-1.538, 2.664, -0.315], [0.0, 5.327, -0.315], [0.0, 0.0, -0.315], [1.538, 2.664, -0.315], [0.0, 8.879, 0.315], [1.538, 0.888, 0.315], [1.538, 6.215, 0.315], [-1.538, 6.215, 0.315], [3.076, 3.552, 0.315], [0.0, 3.552, 0.315], [0.0, 8.879, 2.203], [1.538, 0.888, 2.203], [1.538, 6.215, 2.203], [-1.538, 6.215, 2.203], [3.076, 3.552, 2.203], [0.0, 3.552, 2.203], [-1.538, 9.767, 2.826], [0.0, 1.776, 2.826], [0.0, 7.103, 2.826], [-3.076, 7.103, 2.826], [1.538, 4.44, 2.826], [-1.538, 4.44, 2.826], [-1.534, 9.767, 4.723], [0.0, 1.778, 4.723], [-0.0, 7.099, 4.729], [-3.075, 7.1, 4.724], [1.538, 4.441, 4.727], [-1.542, 4.44, 4.727], [0.001, 8.875, 5.356], [1.542, 0.886, 5.345], [1.536, 6.215, 5.362], [-1.541, 6.215, 5.362], [3.078, 3.552, 5.351], [-0.003, 3.553, 5.35], [-3.068, 8.876, 7.229], [3.08, 3.558, 7.243], [-0.017, 3.557, 7.244], [0.008, 8.868, 7.25], [-1.539, 6.206, 7.262], [1.536, 6.211, 7.266], [1.533, 2.66, 7.828], [-4.602, 7.985, 7.844], [3.075, 5.322, 7.876], [-1.538, 7.996, 7.876], [-0.004, 5.325, 7.875], [1.535, 7.99, 7.894], [1.492, 2.7, 9.706], [-4.581, 8.006, 9.728], [-1.535, 7.942, 9.778], [-0.004, 5.32, 9.8], [3.068, 5.303, 9.815], [-3.067, 5.308, 9.817], [3.083, 3.51, 10.345], [-0.01, 3.546, 10.359], [1.536, 6.194, 10.388], [1.538, 0.911, 10.402], [-1.538, 6.204, 10.401], [-0.01, 8.897, 10.431], [2.98, 1.917, 11.797], [0.038, 3.562, 12.36], [0.628, 0.782, 12.398], [-1.19, 6.463, 12.386], [1.573, 6.154, 12.41], [0.608, 8.554, 12.474], [3.273, 4.557, 13.708], [1.515, 2.157, 14.295], [-2.73, 7.263, 14.277], [-1.711, 4.656, 14.302], [-0.6, 10.236, 14.405], [0.89, 4.714, 14.431], [-0.03, 7.372, 14.853], [-0.216, 1.844, 16.095], [-2.405, 5.931, 16.522], [2.132, 5.903, 16.538], [-0.046, 9.893, 16.818], [-2.378, 8.604, 16.538], [-0.189, 4.557, 16.69], [2.15, 3.22, 16.872], [-0.157, 7.272, 17.606], [-3.046, 7.173, 18.825], [-1.727, 4.697, 18.781], [-0.132, 1.88, 18.919], [-1.567, 9.627, 18.84], [1.245, 4.787, 18.791], [-0.101, 7.214, 20.009], [2.206, 3.179, 20.757], [-2.325, 8.447, 20.996], [-0.056, 4.561, 21.035], [2.152, 5.939, 20.868], [-0.055, 9.84, 20.976], [-2.362, 5.839, 21.026], [-0.425, 2.088, 21.824]]}, "structure_relaxed_in_r2scan": {"lattice_angstrom": [[4.614, 2.664, 0.0], [-4.614, 7.991, 0.0], [1.357, -4.238, 38.03]], "species": ["Sc", "Zn", "Zn", "Zn", "Zn", "Zn", "Zn", "Zn", "Zn", "Sc", "Zn", "Zn", "Zn", "Si", "Si", "Si", "Si", "Si", "Si", "C", "C", "C", "C", "C", "C", "Si", "Si", "Si", "Si", "Si", "Si", "C", "C", "C", "C", "C", "C", "Si", "Si", "Si", "Si", "Si", "Si", "C", "C", "C", "C", "C", "C", "Si", "Si", "Si", "Si", "Si", "Si", "C", "C", "C", "C", "C", "C", "Si", "Si", "Si", "Si", "Si", "Si", "C", "C", "C", "C", "C", "C", "Si", "Si", "Si", "Si", "Si", "Si", "C", "C", "C", "C", "C", "C", "Si", "Si", "Si", "Si", "Si", "Si", "C", "C", "C", "C", "C", "C", "Si", "Si", "Si", "Si", "Si", "Si", "C", "C", "C", "C", "C", "C", "Si", "Si", "Si", "Si", "Si", "Si", "C", "C", "C", "C", "C", "C", "Sc", "Zn", "Zn", "Zn", "Zn", "Zn", "Zn", "Zn", "Zn", "Zn", "Zn", "Zn", "Sc", "Zn", "Zn", "Zn", "Zn", "Zn", "Zn", "Zn", "Zn", "Zn", "Zn", "Sc", "Zn", "Zn", "Zn", "Zn", "Zn", "Zn", "Zn", "Zn", "Zn", "Zn"], "cartesian_positions_angstrom": [[3.158, 3.41, -15.241], [0.341, 5.942, -14.926], [0.502, 9.024, -14.768], [-2.875, 8.756, -14.761], [-1.979, 4.394, -14.626], [0.222, 3.117, -14.762], [0.112, 0.501, -12.808], [3.126, 5.311, -12.82], [0.362, 4.728, -12.771], [-1.879, 6.419, -12.606], [1.769, 2.697, -12.799], [0.848, 7.237, -12.791], [-1.093, 8.975, -12.778], [-1.54, 2.641, -10.412], [1.465, 7.931, -10.415], [-4.591, 7.999, -10.405], [0.004, 5.283, -10.396], [1.536, 2.658, -10.398], [-1.542, 8.07, -10.386], [-1.566, 6.217, -9.892], [-0.013, 3.532, -9.743], [1.524, 6.183, -9.753], [3.079, 3.538, -9.756], [1.537, 0.898, -9.723], [0.002, 8.885, -9.739], [-1.555, 6.218, -7.907], [-0.005, 3.544, -7.863], [3.074, 3.546, -7.87], [1.529, 6.201, -7.87], [-3.078, 8.886, -7.851], [-0.007, 8.882, -7.86], [-1.549, 4.446, -7.27], [-0.015, 7.095, -7.27], [-3.076, 7.1, -7.255], [1.534, 4.432, -7.244], [-0.008, 1.773, -7.236], [-1.538, 9.767, -7.234], [-1.539, 9.767, -5.345], [-0.004, 1.775, -5.346], [-0.008, 7.098, -5.359], [-3.075, 7.1, -5.352], [1.537, 4.437, -5.35], [-1.542, 4.444, -5.359], [0.0, 8.875, -4.728], [1.536, 0.886, -4.723], [1.535, 6.216, -4.731], [-1.54, 6.214, -4.725], [3.073, 3.55, -4.718], [-0.005, 3.553, -4.726], [0.0, 8.879, -2.832], [1.538, 0.888, -2.832], [1.538, 6.215, -2.832], [-1.538, 6.215, -2.832], [3.076, 3.552, -2.832], [0.0, 3.552, -2.832], [-3.076, 5.327, -2.209], [-1.538, 7.991, -2.209], [-1.538, 2.664, -2.209], [0.0, 5.327, -2.209], [0.0, 0.0, -2.209], [1.538, 2.664, -2.209], [-3.076, 5.327, -0.315], [-1.538, 7.991, -0.315], [-1.538, 2.664, -0.315], [0.0, 5.327, -0.315], [0.0, 0.0, -0.315], [1.538, 2.664, -0.315], [0.0, 8.879, 0.315], [1.538, 0.888, 0.315], [1.538, 6.215, 0.315], [-1.538, 6.215, 0.315], [3.076, 3.552, 0.315], [0.0, 3.552, 0.315], [0.0, 8.879, 2.203], [1.538, 0.888, 2.203], [1.538, 6.215, 2.203], [-1.538, 6.215, 2.203], [3.076, 3.552, 2.203], [0.0, 3.552, 2.203], [-1.538, 9.767, 2.826], [0.0, 1.776, 2.826], [0.0, 7.103, 2.826], [-3.076, 7.103, 2.826], [1.538, 4.44, 2.826], [-1.538, 4.44, 2.826], [-1.535, 9.767, 4.72], [0.0, 1.778, 4.721], [0.001, 7.099, 4.725], [-3.075, 7.1, 4.722], [1.538, 4.442, 4.724], [-1.54, 4.44, 4.725], [0.0, 8.875, 5.351], [1.541, 0.886, 5.344], [1.539, 6.216, 5.358], [-1.54, 6.216, 5.358], [3.078, 3.552, 5.347], [-0.001, 3.553, 5.349], [-3.067, 8.879, 7.226], [3.08, 3.561, 7.235], [-0.014, 3.557, 7.24], [0.011, 8.869, 7.241], [-1.538, 6.208, 7.254], [1.538, 6.211, 7.257], [1.539, 2.662, 7.829], [-4.602, 7.985, 7.834], [3.076, 5.322, 7.875], [-1.536, 7.998, 7.871], [-0.002, 5.327, 7.87], [1.537, 7.99, 7.886], [1.493, 2.712, 9.703], [-4.586, 8.005, 9.707], [-1.536, 7.942, 9.767], [-0.002, 5.326, 9.788], [3.07, 5.314, 9.804], [-3.064, 5.305, 9.802], [3.091, 3.517, 10.35], [-0.007, 3.554, 10.354], [1.537, 6.194, 10.388], [1.528, 0.914, 10.39], [-1.541, 6.208, 10.395], [-0.006, 8.901, 10.429], [2.974, 1.883, 11.76], [0.025, 3.604, 12.352], [0.566, 0.842, 12.318], [-1.201, 6.443, 12.379], [1.551, 6.131, 12.413], [0.635, 8.521, 12.424], [3.265, 4.58, 13.693], [1.507, 2.119, 14.282], [-2.738, 7.277, 14.24], [-1.683, 4.632, 14.3], [-0.593, 10.273, 14.367], [0.897, 4.651, 14.468], [-0.013, 7.347, 14.844], [-0.216, 1.855, 16.108], [-2.424, 5.92, 16.555], [2.142, 5.883, 16.549], [-0.046, 9.913, 16.786], [-2.356, 8.602, 16.529], [-0.202, 4.563, 16.731], [2.137, 3.216, 16.946], [-0.11, 7.294, 17.606], [-3.079, 7.173, 18.825], [-1.773, 4.673, 18.804], [-0.151, 1.897, 18.949], [-1.52, 9.569, 18.848], [1.22, 4.884, 18.817], [-0.056, 7.245, 20.029], [2.184, 3.168, 20.786], [-2.29, 8.421, 20.996], [-0.064, 4.59, 21.074], [2.167, 5.932, 20.937], [-0.069, 9.862, 21.005], [-2.386, 5.835, 21.07], [-0.376, 2.091, 21.805]]}}], "notes_on_the_results": {"notes": ["the search could add or remove atoms at the chemical potentials given, as if from a reservoir, and the interface energy includes what that gained; had the two crystals been their only source, with pure elements left over, the same cells would give 1.94 J/m², or less if those elements reacted in turn"]}, "run_times": ["structure search with the learned potential PET-MAD, 2 runs (155 to 204 atoms): 560 to 1,094 s each on 16 vCPUs (AMD EPYC).", "r²SCAN relaxation in our DFT code, 2 runs (155 to 204 atoms): 154 to 368 s each on 16 vCPUs (Intel Xeon).", "r²SCAN single point in our DFT code (204 atoms): 766 s on 16 vCPUs (Intel Xeon).", "r²SCAN single point in our DFT code (155 atoms): 268 s on 16 vCPUs (Intel Xeon)."]}